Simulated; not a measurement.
{"formula": "ScHf2Ir4Zn", "space_group": "R-3m", "property": "relaxed structure and formation energy", "method": {"name": "r²SCAN", "program": "our DFT code", "known_error": "On alloys and other crystals with few anions or none in our tests, it missed measured formation enthalpies by 0.05 eV per atom and volumes by 1.5% on average. Its competing phases and elements may have used any of our builds. Put on one zero, their energies agreed within 0.13 meV per atom in nine of ten, but about one magnetic run in fifty ended in another state."}, "notes": ["A learned potential took the relaxation's first steps, and DFT finished it. No distortion of lower symmetry was looked for, except any that an order of spins or orbitals brings, so the crystal may be unstable against one.", "The values with spin–orbit coupling rest on a further run, with no atom moved and the spins started along c. All the others leave it out. In our tests on six compounds, our DFT code and VASP differed by 0.01 eV per atom on average in the coupling's effect on the formation energy.", "The hull is built from a list of measured and predicted phases of these elements, in the same method. Most of those were relaxed by a learned potential and then loosely by DFT, which in a few left the potential's cell as it was.", "In our tests the cohesive energies of 22 transition metals missed by 0.4 eV per atom on average, and a compound carries its elements' errors in proportion.", "The states at the Fermi level are averaged over about 0.1 eV.", "A label such as Ir1 counts that element's sites, in the structure's order.", "The formation energy is relative to hcp Sc (ferromagnetic in r²SCAN, unlike the real metal; the moments lower that metal by about 40 meV per Sc atom), hcp Hf, fcc Ir and hcp Zn.", "Our list of phases has no other structure of this formula, so none was compared."], "caution": "Some of these results are doubtful; see the notes after them.", "structure": {"cell": {"a": 4.511, "c": 22.159}, "sites": [["Sc", "3a", 0, 0, 0], ["Hf", "6c", 0, 0, 0.2459], ["Ir", "6c", 0, 0, 0.1236], ["Ir", "6c", 0, 0, 0.3743], ["Zn", "3b", 0, 0, 0.5]], "relaxed_in": "r²SCAN", "before_relaxation": {"source": "a calculated one from the Alexandria database", "space_group": "R-3m", "cell": {"a": 4.54, "c": 22.285}, "sites": [["Sc", "3a", 0, 0, 0], ["Hf", "6c", 0, 0, 0.2459], ["Ir", "6c", 0, 0, 0.1232], ["Ir", "6c", 0, 0, 0.3741], ["Zn", "3b", 0, 0, 0.5]]}}, "values": {"formation_energy_eV_per_atom": -0.917, "energy_above_hull_meV_per_atom": 28, "cohesive_energy_eV_per_atom": 6.76, "band_gap_eV": 0.0, "states_at_fermi_level_per_eV_per_atom": 0.44, "unenhanced_sommerfeld_coefficient_mJ_per_K2_per_mol_of_atoms": 1.03, "density_g_per_cm3": 15.77, "volume_Å3_per_atom": 16.27, "magnetic_order": "ferromagnetic", "kind_of_order_is_decided_in_this_method": false, "net_moment_μB_per_formula_unit": 0.88, "formation_energy_with_spin_orbit_eV_per_atom": -0.906, "band_gap_with_spin_orbit_eV": 0.0, "states_at_fermi_level_with_spin_orbit_per_eV_per_atom": 0.56, "dimensions_of_bonding": 3, "is_polar": false, "nearest_neighbours_Å": {"Hf–Ir": 2.71, "Sc–Ir": 2.74, "Ir–Zn": 2.77}, "neighbours": {"Sc": "8 Ir (2 at 2.74 and 6 at 2.76 Å) and 6 Hf at 3.25 Å", "Hf": "8 Ir at 2.71 to 2.85 Å, 3 Zn at 3.14 Å and 3 Sc at 3.25 Å", "Ir1": "4 Hf (1 at 2.71 and 3 at 2.72 Å), 1 Sc at 2.74 Å, 3 Zn at 2.77 Å and 6 Ir (3 at 3.18 and 3 at 3.23 Å)", "Ir2": "3 Sc at 2.76 Å, 1 Zn at 2.79 Å, 4 Hf (3 at 2.80 and 1 at 2.85 Å) and 6 Ir at 3.18 Å", "Zn": "8 Ir (6 at 2.77 and 2 at 2.79 Å) and 6 Hf at 3.14 Å"}, "lowest_mixture_of_other_formulas": [{"formula": "HfIr2Zn", "space_group": "Fm-3m", "share_of_atoms": 0.5, "formation_energy_eV_per_atom": -0.802, "structure_is_from": "the Materials Project"}, {"formula": "HfIr", "space_group": "Cmcm", "share_of_atoms": 0.25, "formation_energy_eV_per_atom": -1.053, "structure_is_by_analogy": true}, {"formula": "ScIr", "space_group": "Pm-3m", "share_of_atoms": 0.25, "formation_energy_eV_per_atom": -1.122, "structure_is_from": "the Materials Project"}], "energy_above_that_mixture_meV_per_atom": 28}, "notes_on_the_results": {"notes": ["The magnetic order is undecided, since the lowest states are too close to rank with confidence. DFT often gives a metal weak moments that the real one lacks, so this one's may not be real."]}, "run_times": {"relaxation_and_ground_state": ["The learned potential PET-MAD, first guess at the structure, which DFT may not use (8 atoms): 16 s on 4 vCPUs (AMD EPYC).", "Our DFT code, r²SCAN single point, 13 runs: from 10 s (8 atoms, 256 k-points, light settings) to 1.9 min (16 atoms, 128 k-points, spin-polarised, light settings) on 4 vCPUs (AMD EPYC), summing to 7.3 min.", "Our DFT code, r²SCAN single point, 9 runs (spin-polarised): from 13 s (8 atoms, 864 k-points) to 72 s (16 atoms, 128 k-points, light settings) on 16 vCPUs (AMD EPYC), summing to 4.6 min.", "Our DFT code, r²SCAN relaxation, 2 runs (8 atoms, 256 k-points, spin-polarised, 5 steps): 14 to 16 s each on 16 vCPUs (AMD EPYC).", "Our DFT code, r²SCAN single point with band energies (8 atoms, 864 k-points, bands at 180 k-points, spin-polarised): 21 s on 16 vCPUs (AMD EPYC).", "Our DFT code, r²SCAN single point with density of states (8 atoms, 196 k-points, 1,568-point k-mesh for the density of states, spin-polarised): 14 s on 16 vCPUs (AMD EPYC).", "Our DFT code, r²SCAN+SOC single point with density of states (8 atoms, 196 k-points, 1,568-point k-mesh for the density of states): 36 s on 16 vCPUs (AMD EPYC).", "Together these used 2.2 vCPU-hours."]}}